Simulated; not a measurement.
{"material": "amorphous Ge₂₃Si₁₁Se₄₀S₂₆", "family": "infrared chalcogenide glasses", "design": {"base": "Se", "second": "S", "second_percent": 26, "third": "Si", "third_percent": 11, "fourth": "Ge", "fourth_percent": 23}, "nominal_atomic_percent": {"Ge": 23.0, "S": 26.0, "Se": 40.0, "Si": 11.0}, "method": "One cell of this glass, which learned potentials quenched from the melt and DFT then relaxed. One cell's values scatter about the glass's. The melts were cooled under a load, which was chosen to bring six trial glasses near their measured densities. So fast a quench leaves more disorder than a real glass has, and the composition may really crystallise or unmix. VASP then calculated the cells in r²SCAN+rVV10 at one k-point, without spin. A cell counts as relaxed if no force is over 0.15 eV/Å. A learned potential proposes how the ions follow a strain or a field, and directions in which it slides are pinned. That can leave one cell's modulus a fifth too high. The moduli are Voigt's averages, an upper bound. Neighbours are counted within 0.4 Å of the sum of their covalent radii but not across four-membered rings, and their means are over the atoms. The mean bond length averages each kind of bond's median. The formation energy is from the elements' crystals and molecules, whose runs had their own cutoff and k-meshes, with no correction. The electrons' responses are plain r²SCAN's. The spectrum is of independent electrons on a finer mesh, with the empty bands raised by HSE06's shift. Tauc's line is fitted where α is 100,000 to 400,000 per cm. The index is at 1550 nm, from that spectrum alone. The index leaves out the defects' absorption, below the Tauc gap or under 0.25 eV in r²SCAN. A nearly gapless cell's index can be a fifth from the others'.", "check_against_measurements": {"summary": "Against measurements on chalcogenide films and glasses, this method's mean error, and its root-mean-square error in a change, were: density 3% low and 4% (32 cases, and 1 with no value); Young's modulus 14% low and 20% (32 cases); index 7% high and 11% (18 cases); dielectric constant κ 4% high and 24% (8 cases, and 2 with no value); Tauc gap 22% low and 29% (27 cases). Over amorphous materials of all sorts, they were 1% high and 2% for 50 bond lengths, and 1% high and 13% for 53 coordination numbers. Between like materials the Tauc gap did no better than predicting no change. There were too few cases to judge dielectric constant κ. No formation energy or thermal conductivity was compared.", "properties": {"density": {"bar": "met", "least_change_taken_as_resolved": "10%"}, "Young's modulus": {"bar": "missed, with an error in a change of 20%, against a bar of 13% and 44% for predicting no change", "least_change_taken_as_resolved": "22%"}, "refractive index": {"bar": "missed, with an error in a change of 11%, against a bar of 3.5% and 22% for predicting no change", "least_change_taken_as_resolved": "13%"}, "mean bond length": {"bar": "missed, with an error in a change of 2.7% among films, against a bar of 2% and 22% for predicting no change", "least_change_taken_as_resolved": "4%"}, "mean coordination number": {"bar": "missed, with an error in a change of 13% (15% among films), against a bar of 10% and 69% for predicting no change", "least_change_taken_as_resolved": "17%"}}, "failed": {"Tauc gap, between like materials": "an error in a change of 29%, against a bar of 9% and 24% for predicting no change"}}, "atoms_in_the_cell": {"Ge": 23, "S": 26, "Se": 40, "Si": 11}, "density_g_per_cm3": 3.265, "youngs_modulus_gpa": 12.228, "mean_coordination": 2.68, "mean_bond_length_angstrom": 2.292, "formation_energy_ev_per_atom": -0.309, "bulk_modulus_gpa": 10.072, "shear_modulus_gpa": 4.711, "failures": [], "structure_from_the_learned_potential": {"cubic_cell_side_angstrom": 14.388, "positions_angstrom": {"Ge": [[1.707, 10.562, 4.087], [10.79, 6.621, 4.624], [8.358, 8.286, 4.28], [3.756, 4.093, 6.229], [10.306, 1.619, 3.787], [0.873, 2.204, 12.807], [0.884, 8.818, 0.182], [4.864, 9.083, 10.139], [5.759, 5.417, 10.95], [2.149, 12.196, 1.064], [6.687, 9.567, 13.366], [8.07, 3.474, 1.472], [13.467, 10.89, 2.714], [5.61, 7.019, 1.485], [3.068, 12.03, 6.662], [13.21, 4.381, 11.189], [2.72, 1.154, 5.943], [9.847, 2.053, 7.333], [4.876, 4.006, 3.371], [9.854, 9.688, 11.938], [4.914, 12.855, 13.28], [4.371, 6.522, 8.462], [12.568, 3.521, 5.686]], "S": [[7.975, 13.257, 7.324], [5.608, 4.903, 5.275], [8.309, 2.915, 13.686], [7.49, 5.638, 0.773], [5.846, 4.849, 8.799], [1.912, 0.259, 12.506], [2.983, 11.756, 13.428], [2.891, 9.974, 5.864], [13.373, 5.183, 13.252], [5.197, 4.04, 12.593], [11.44, 3.017, 10.983], [13.287, 5.988, 9.624], [4.835, 12.145, 7.992], [4.969, 0.47, 14.287], [12.765, 14.004, 11.101], [6.772, 9.616, 11.073], [7.762, 5.961, 11.716], [12.364, 1.574, 4.614], [10.235, 0.371, 12.971], [0.574, 1.052, 6.542], [11.791, 8.267, 5.864], [11.18, 7.446, 12.059], [11.081, 12.414, 5.636], [2.367, 2.983, 14.313], [5.334, 8.469, 8.026], [10.4, 14.199, 2.452]], "Se": [[9.796, 6.942, 8.84], [13.245, 1.872, 13.975], [1.94, 13.698, 9.537], [13.012, 7.925, 0.75], [10.969, 4.108, 7.323], [8.289, 1.751, 9.121], [1.868, 0.059, 1.739], [11.145, 10.752, 2.382], [3.851, 5.445, 1.808], [8.777, 9.942, 7.438], [3.838, 6.919, 10.844], [8.701, 6.07, 5.516], [8.568, 1.664, 5.355], [11.422, 11.218, 13.077], [12.264, 9.413, 9.095], [8.75, 8.844, 14.096], [5.432, 13.324, 11.01], [14.366, 11.346, 0.488], [10.012, 7.458, 2.586], [2.915, 10.333, 10.453], [4.857, 8.095, 13.887], [0.213, 3.199, 6.968], [6.261, 2.302, 2.489], [1.04, 12.333, 7.828], [3.441, 10.897, 2.521], [11.312, 0.337, 8.036], [8.116, 11.823, 4.116], [2.517, 5.886, 7.182], [3.539, 13.606, 4.903], [10.205, 3.599, 2.421], [6.664, 11.728, 14.358], [6.076, 8.387, 3.236], [0.155, 12.396, 4.208], [9.349, 12.452, 10.385], [2.733, 3.053, 4.236], [0.829, 3.222, 10.695], [12.723, 5.277, 4.128], [0.394, 8.503, 12.085], [0.169, 8.897, 3.48], [4.068, 2.19, 7.588]], "Si": [[7.147, 4.616, 13.253], [10.268, 12.428, 3.66], [3.774, 12.368, 9.823], [10.988, 13.06, 11.87], [10.66, 8.667, 7.596], [2.886, 0.91, 14.283], [11.975, 1.301, 12.18], [9.092, 11.838, 6.193], [11.705, 7.393, 9.973], [13.163, 7.295, 13.016], [9.288, 14.076, 8.823]]}}, "structure_relaxed_by_dft": {"cubic_cell_side_angstrom": 14.482, "positions_angstrom": {"Ge": [[1.537, 10.684, 4.099], [10.874, 6.723, 4.751], [8.558, 8.441, 4.152], [3.842, 3.781, 6.096], [10.479, 1.737, 3.87], [0.858, 2.274, 12.945], [0.782, 8.987, 0.103], [5.003, 8.972, 10.235], [6.141, 5.365, 10.956], [2.06, 12.317, 1.099], [6.745, 9.544, 13.427], [8.708, 3.652, 1.335], [13.396, 11.064, 2.664], [5.825, 6.82, 1.446], [2.804, 12.076, 6.828], [13.259, 4.468, 11.243], [2.198, 1.203, 6.398], [9.667, 2.025, 7.336], [4.92, 3.152, 3.001], [9.899, 9.83, 12.018], [4.854, 12.886, 13.4], [4.617, 6.405, 8.428], [12.503, 3.572, 6.11]], "S": [[7.899, 13.396, 7.321], [5.708, 4.142, 5.02], [9.295, 3.503, 13.624], [7.891, 5.82, 0.723], [6.172, 4.807, 8.796], [1.806, 0.272, 12.657], [2.889, 11.844, 13.55], [2.619, 10.045, 5.923], [13.266, 5.299, 13.31], [5.88, 3.93, 12.623], [11.577, 3.025, 10.88], [13.309, 6.071, 9.657], [4.683, 12.093, 8.048], [4.937, 0.431, 14.371], [12.843, 14.147, 11.086], [6.895, 9.63, 11.126], [8.043, 6.237, 11.675], [12.425, 1.653, 4.958], [10.285, 0.428, 12.913], [0.182, 1.025, 7.406], [11.705, 8.647, 5.743], [11.209, 7.623, 12.03], [11.078, 12.54, 5.669], [2.389, 2.991, 14.439], [5.42, 8.466, 8.091], [10.684, 14.395, 2.545]], "Se": [[9.864, 7.108, 8.751], [13.248, 1.948, 13.989], [1.885, 13.544, 9.819], [12.995, 8.098, 0.654], [10.651, 4.134, 7.458], [8.118, 1.719, 9.149], [1.883, 0.078, 1.8], [11.08, 10.967, 2.319], [4.232, 5.167, 1.665], [8.812, 10.159, 7.502], [4.105, 6.737, 10.86], [8.72, 6.271, 5.528], [8.569, 1.717, 5.231], [11.577, 11.358, 13.0], [12.352, 9.532, 9.08], [8.894, 9.065, 14.197], [5.372, 13.318, 11.113], [14.347, 11.56, 0.462], [10.282, 7.406, 2.603], [3.047, 10.183, 10.675], [5.052, 7.942, 13.901], [14.293, 3.171, 7.673], [7.069, 2.217, 2.024], [0.869, 12.206, 8.17], [3.312, 10.972, 2.568], [11.188, 0.363, 8.108], [8.118, 12.111, 4.096], [2.918, 5.851, 6.968], [3.02, 13.779, 5.198], [10.765, 3.649, 2.463], [6.618, 11.721, 14.424], [6.348, 8.446, 2.975], [0.01, 12.539, 4.177], [9.381, 12.529, 10.412], [2.1, 2.895, 4.722], [0.874, 3.393, 10.883], [12.947, 5.478, 4.814], [0.359, 8.544, 12.104], [14.465, 9.048, 3.396], [3.857, 2.134, 7.82]], "Si": [[7.724, 4.844, 13.261], [10.298, 12.633, 3.687], [3.76, 12.247, 9.953], [11.056, 13.212, 11.837], [10.706, 8.885, 7.563], [2.859, 0.908, 14.401], [12.042, 1.353, 12.147], [9.07, 12.011, 6.191], [11.747, 7.522, 9.943], [13.166, 7.413, 13.029], [9.175, 14.168, 8.868]]}}, "run_times": ["melt and quench on a learned NEP in LAMMPS, and an anneal on PET-MAD-S 1.6, 6 runs (100 atoms): 1,067 to 1,987 s each on 4 vCPUs (AMD EPYC).", "r²SCAN+rVV10 relaxation in VASP, 6 runs (100 atoms): 408 to 2,350 s each on 16 vCPUs (AMD EPYC).", "r²SCAN response to a field in VASP, 4 runs (100 atoms): 2,158 to 3,522 s each on 16 vCPUs (AMD EPYC).", "r²SCAN+rVV10 force constants in VASP, 4 runs (100 atoms): 558 to 2,065 s each on 16 vCPUs (AMD EPYC, Intel Xeon).", "r²SCAN+rVV10 elastic constants in VASP, 6 runs (100 atoms): 1,011 to 1,539 s each on 16 vCPUs (AMD EPYC, Intel Xeon).", "HSE06 levels in VASP, 4 runs (100 atoms): 236 to 1,313 s each on 16 vCPUs (AMD EPYC).", "r²SCAN optical spectrum in VASP, 4 runs (100 atoms): 458 to 934 s each on 16 vCPUs (AMD EPYC)."]}